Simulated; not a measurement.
{"formula": "RuIn3", "space_group": "P4_2/mnm", "property": "spin–orbit splittings at the band edges", "method": {"name": "r²SCAN with spin–orbit coupling", "program": "dft", "known_error": "In our tests on 11 semiconductors with no atom heavier than tellurium, r²SCAN's split-off energies were typically 5% under the measured ones (in Carrier and Wei, arXiv:cond-mat/0403409), while its gaps are usually too narrow, and its spin splittings have had only one test against measurement (Sakano et al., arXiv:1205.3005)."}, "notes": ["The bands, and so the gap, were made self-consistent with spin–orbit coupling, with no atom moved.", "The crystal has an inversion, which with time reversal keeps every level twofold, so no band's spins are split.", "Coordinates of k are in the reciprocal axes of the conventional cell.", "The remaining notes are on the crystal's structure and ground state.", "In an intermetallic compound, boride, carbide or silicide of a transition metal, the gap in r²SCAN can be too wide as well as too narrow."], "structure": {"cell": {"a": 7.022, "c": 7.298}, "sites": [["Ru", "4f", 0.156, 0.156, 0], ["In", "4c", 0, 0.5, 0], ["In", "8j", 0.3448, 0.3448, 0.2636]], "relaxed_in": "r²SCAN", "starting_structure": "a calculated one from the Materials Project"}, "values": {"r²SCAN_gap_without_the_coupling_eV": 0.39, "r²SCAN_gap_with_the_coupling_eV": 0.39, "valence_top_at": "near k = (0.44, 0.44, 0.5)", "conduction_bottom_at": "near k = (0, 0, 0.39)", "valence_spin_splitting_meV": 0, "valence_spin_splitting_coefficient_α_eV_Å": 0, "conduction_spin_splitting_meV": 0, "conduction_spin_splitting_coefficient_α_eV_Å": 0}, "ground_state": {"method": "r²SCAN", "program": "dft", "energy_above_hull_meV_per_atom": 0, "magnetic_order": "none"}, "notes_on_the_results": {"notes": ["Without the coupling, neither edge is a threefold level that lies clear of the other bands, so no split-off energy is given.", "The remaining notes are on the crystal's structure and ground state.", "The crystal's relaxation began in space group P-4n2 with 16 atoms in the primitive cell, and ended within 0.03 Å of the higher symmetry of space group P4_2/mnm."]}, "run_times": {"this_property": ["r²SCAN+SOC single point with band energies (16 atoms, 48 k-points, with a search for the band edges): 7.3 min on 16 vCPUs (AMD EPYC)."]}}